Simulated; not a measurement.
{"formula": "Al3O3(PO4)", "space_group": "R3m", "property": "relaxed structure and formation energy", "method": {"name": "r²SCAN", "program": "dft", "known_error": "On oxides and halides in our tests, it missed measured formation enthalpies by 0.07 eV per atom and volumes by 1% on average. Its competing phases and elements may have used one too. Put on one zero, their energies agreed within 0.13 meV per atom in nine of ten, but about one magnetic run in fifty ended in another state."}, "notes": ["A learned potential took the relaxation's first steps, and DFT finished it. No distortion of lower symmetry was looked for, except any that an order of spins or orbitals brings, so the crystal may be unstable against one.", "The hull is built from a list of measured and predicted phases of these elements, in the same method. Most of those were relaxed by a learned potential and then loosely by DFT, which in a few left the potential's cell as it was.", "A label such as O1 counts that element's sites, in the structure's order.", "The formation energy is relative to fcc Al, black P (measured enthalpies usually start from red P or else from white P, which lies higher) and O₂ molecules.", "Our list of phases has no other structure of this formula, so none was compared.", "The gap in r²SCAN is typically 20 to 30% too narrow, by our tests."], "structure": {"cell": {"a": 7.701, "c": 6.509}, "sites": [["Al", "9b", 0.1272, 0.8728, 0], ["P", "3a", 0, 0, 0.5832], ["O", "3a", 0, 0, 0.8266], ["O", "9b", 0.2063, 0.7937, 0.7723], ["O", "9b", 0.2245, 0.7755, 0.188]], "relaxed_in": "r²SCAN", "before_relaxation": {"source": "a calculated one, made by putting other elements into a structure from the Materials Project or the Crystallography Open Database and relaxing it with the learned potential PET-OMat", "space_group": "R3m", "cell": {"a": 7.77, "c": 6.581}, "sites": [["Al", "9b", 0.1274, 0.8726, 0], ["P", "3a", 0, 0, 0.5821], ["O", "3a", 0, 0, 0.8258], ["O", "9b", 0.2067, 0.7933, 0.7727], ["O", "9b", 0.2246, 0.7754, 0.1876]]}}, "values": {"formation_energy_eV_per_atom": -3.046, "energy_above_hull_meV_per_atom": 18, "cohesive_energy_eV_per_atom": 6.14, "band_gap_eV": 6.28, "gap_is_direct": false, "least_direct_gap_eV": 6.37, "density_g_per_cm3": 3.34, "volume_Å3_per_atom": 10.13, "magnetic_order": "none", "dimensions_of_bonding": 3, "is_polar": true, "nearest_neighbours_Å": {"P–O": 1.51, "Al–O": 1.78}, "neighbours": {"Al": "5 O at 1.78 to 2.04 Å [AlO₅ trigonal bipyramid]", "P": "4 O (3 at 1.51 and 1 at 1.58 Å)", "O1": "1 P at 1.58 Å and 3 Al at 2.04 Å", "O2": "3 Al (1 at 1.82 and 2 at 1.83 Å)", "O3": "1 P at 1.51 Å and 1 Al at 1.78 Å (P–O–Al 152°)"}, "shortest_distances_of_other_pairs_Å": {"Al–Al": 2.94}, "lowest_mixture_of_other_formulas": [{"formula": "AlPO4", "space_group": "P3_221", "share_of_atoms": 0.545, "formation_energy_eV_per_atom": -2.86, "structure_is_from": "the Materials Project"}, {"formula": "Al2O3", "space_group": "R-3c", "share_of_atoms": 0.455, "formation_energy_eV_per_atom": -3.308, "structure_is_from": "the Materials Project"}], "energy_above_that_mixture_meV_per_atom": 18}, "notes_on_the_results": {"notes": ["Through its 5 O, Al shares edges with 2 Al, and corners with 4 Al (Al–O–Al 125°) and 2 P. Through its 4 O, P shares corners with 6 Al.", "The relaxed crystal is itself among the listed phases, one built by analogy with a form of Ga₃PO₇.", "No moments survive from a start with parallel spins.", "The band gap is indirect, from the zone-boundary point k = (0.5, 0, 0.5) to Γ. The least direct gap lies at Γ. Here k is in the reciprocal axes of the conventional cell."]}, "run_times": {"relaxation_and_ground_state": ["r²SCAN single point, 2 runs (11 atoms): 6 s (100 k-points, spin-polarised) and 19 s (350 k-points) on 4 vCPUs (Intel Xeon).", "r²SCAN relaxation (11 atoms, 100 k-points, 5 steps): 6 s on 4 vCPUs (AMD EPYC).", "r²SCAN single point with band energies, 3 runs (11 atoms, 100 k-points): from 15 s (bands at 19 k-points) to 27 s (bands at 83 k-points) on 4 vCPUs (AMD EPYC), summing to 57 s.", "Together these used 5.9 vCPU-minutes."]}}